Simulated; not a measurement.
{"formula": "Li2ZnSiO4", "space_group": "Pmn2_1", "property": "phonon spectrum", "method": {"name": "harmonic phonons by finite displacements in r²SCAN", "program": "The DFT code for the forces and phonopy 4.13 for the interpolation, with our own scripts for the force constants and sums", "known_error": "In our tests of r²SCAN on insulators without moments, the highest optical frequency at Γ, without any longitudinal shift, was typically 1.3% from the measured one (91 crystals) and the entropy at 298 K 1.2% (62), with nine in ten within about 6 and 4%, but one soft polar mode was 30% too low."}, "notes": ["The force constants are from frozen waves at 12 distinct wavevectors, on a superlattice that is at least 10 Å across.", "The LO–TO splitting is from Born charges and ε∞ found by perturbation theory with r²SCAN.", "The optical frequencies at Γ are without the shift of the longitudinal modes.", "The sums over the modes are given whether or not the crystal survives to each temperature, and leave out anharmonicity and thermal expansion.", "An instability between the calculated wavevectors could be missed, as could a weak one to a uniform strain.", "The Debye temperature is that of a Debye spectrum with the same mean frequency, and can lie far from the usual one, which rests on the sound waves.", "The dispersion's lines are in the reciprocal axes of the conventional cell, and run from Γ up to the wave that doubles the primitive cell. A point with * is interpolated, which is least sure for the lowest branches, and can make a real mode imaginary. At ζ = 0 the longitudinal modes have their shift for that direction.", "Wavevectors q are in the reciprocal axes of the conventional cell.", "The remaining notes are on the crystal's structure and ground state.", "The gap in r²SCAN is typically 20 to 30% too narrow, by our tests."], "values": {"has_imaginary_modes": false, "highest_frequency_cm-1": 993, "optical_frequencies_at_gamma_cm-1": [112, 135, 148, 198, 201, 204, 211, 237, 262, 282, 314, 325, 368, 370, 373, 397, 411, 417, 418, 418, 433, 437, 456, 463, 464, 467, 478, 498, 501, 503, 516, 528, 533, 541, 558, 583, 603, 824, 836, 870, 880, 892, 898, 899, 926], "highest_longitudinal_frequency_at_gamma_cm-1": 993, "frequencies_at_zone_boundary_cm-1": {"q = (0, 1/2, 0)": [76, 83, 108, 125, 126, 150, 188, 202, 209, 222, 229, 262, 269, 273, 356, 358, 372, 382, 396, 406, 411, 415, 422, 423, 441, 451, 452, 454, 464, 483, 496, 502, 526, 530, 531, 544, 548, 563, 596, 660, 829, 840, 875, 885, 892, 898, 905, 985], "q = (1/2, 0, 0)": [99, 99, 102, 102, 173, 173, 193, 193, 233, 233, 244, 244, 279, 279, 362, 362, 369, 369, 398, 398, 403, 403, 437, 437, 441, 441, 471, 471, 475, 475, 500, 500, 511, 511, 541, 541, 573, 573, 594, 594, 827, 827, 882, 882, 893, 893, 971, 971], "q = (0, 0, 1/2)": [99, 99, 107, 107, 135, 135, 195, 195, 197, 197, 235, 235, 263, 263, 339, 339, 360, 360, 410, 410, 422, 422, 425, 425, 461, 461, 476, 476, 480, 480, 501, 501, 515, 515, 551, 551, 578, 578, 593, 593, 835, 835, 883, 883, 896, 896, 961, 961], "q = (1/2, 1/2, 0)": [110, 110, 117, 117, 166, 166, 199, 199, 231, 231, 262, 262, 278, 278, 346, 346, 368, 368, 403, 403, 411, 411, 430, 430, 436, 436, 452, 452, 467, 467, 508, 508, 512, 512, 538, 538, 571, 571, 608, 608, 833, 833, 878, 878, 895, 895, 962, 962], "q = (0, 1/2, 1/2)": [113, 113, 123, 123, 141, 141, 194, 194, 220, 220, 237, 237, 276, 276, 320, 320, 322, 322, 403, 403, 425, 425, 445, 445, 451, 451, 462, 462, 479, 479, 483, 483, 546, 546, 551, 551, 567, 567, 610, 610, 838, 838, 883, 883, 922, 922, 937, 937], "q = (1/2, 0, 1/2)": [121, 121, 126, 126, 168, 168, 184, 184, 214, 214, 235, 235, 288, 288, 333, 333, 357, 357, 395, 395, 406, 406, 429, 429, 455, 455, 471, 471, 480, 480, 513, 513, 525, 525, 550, 550, 565, 565, 595, 595, 830, 830, 884, 884, 901, 901, 966, 966], "q = (1/2, 1/2, 1/2)": [123, 123, 130, 130, 172, 172, 218, 218, 223, 223, 246, 246, 257, 257, 316, 316, 378, 378, 382, 382, 417, 417, 428, 428, 450, 450, 470, 470, 476, 476, 480, 480, 515, 515, 559, 559, 579, 579, 603, 603, 836, 836, 904, 904, 914, 914, 937, 937]}, "dispersion_cm-1": {"(ζ, 0, 0)": {"ζ = 0": [0, 0, 0, 112, 135, 148, 198, 204, 211, 214, 237, 262, 282, 314, 325, 368, 370, 373, 397, 417, 417, 418, 423, 437, 452, 456, 463, 464, 467, 478, 498, 503, 508, 528, 533, 541, 558, 578, 583, 603, 824, 836, 880, 892, 898, 899, 926, 991], "ζ = 1/4*": [51, 52, 104, 130, 134, 156, 190, 203, 223, 225, 239, 256, 265, 309, 341, 366, 369, 374, 399, 405, 410, 411, 429, 438, 443, 453, 464, 468, 471, 477, 499, 503, 510, 521, 532, 545, 562, 578, 587, 600, 825, 832, 880, 889, 891, 898, 944, 987], "ζ = 1/2": [99, 99, 102, 102, 173, 173, 193, 193, 233, 233, 244, 244, 279, 279, 362, 362, 369, 369, 398, 398, 403, 403, 437, 437, 441, 441, 471, 471, 475, 475, 500, 500, 511, 511, 541, 541, 573, 573, 594, 594, 827, 827, 882, 882, 893, 893, 971, 971]}, "(0, ζ, 0)": {"ζ = 0": [0, 0, 0, 112, 135, 148, 198, 201, 204, 218, 237, 264, 282, 314, 325, 369, 370, 373, 397, 411, 417, 418, 418, 433, 437, 456, 464, 467, 468, 478, 498, 501, 516, 528, 531, 538, 558, 574, 603, 638, 824, 836, 870, 880, 892, 898, 907, 993], "ζ = 1/4*": [51, 54, 92, 112, 136, 149, 194, 202, 207, 210, 250, 251, 265, 295, 346, 362, 371, 379, 402, 408, 414, 415, 421, 434, 439, 444, 453, 465, 470, 481, 499, 503, 522, 524, 533, 537, 561, 561, 599, 651, 827, 837, 872, 883, 895, 895, 906, 989], "ζ = 1/2": [76, 83, 108, 125, 126, 150, 188, 202, 209, 222, 229, 262, 269, 273, 356, 358, 372, 382, 396, 406, 411, 415, 422, 423, 441, 451, 452, 454, 464, 483, 496, 502, 526, 530, 531, 544, 548, 563, 596, 660, 829, 840, 875, 885, 892, 898, 905, 985]}, "(0, 0, ζ)": {"ζ = 0": [0, 0, 0, 112, 135, 148, 198, 201, 206, 211, 251, 262, 282, 314, 325, 368, 371, 373, 397, 411, 417, 418, 433, 437, 445, 456, 463, 464, 476, 496, 501, 503, 503, 516, 533, 541, 558, 583, 588, 604, 824, 836, 870, 883, 898, 899, 926, 992], "ζ = 1/4": [59, 60, 111, 111, 133, 136, 197, 200, 201, 202, 239, 240, 268, 281, 350, 354, 362, 366, 404, 405, 422, 423, 430, 439, 452, 455, 466, 471, 476, 492, 493, 504, 516, 523, 530, 553, 558, 586, 590, 600, 827, 838, 874, 887, 893, 903, 934, 984], "ζ = 1/2": [99, 99, 107, 107, 135, 135, 195, 195, 197, 197, 235, 235, 263, 263, 339, 339, 360, 360, 410, 410, 422, 422, 425, 425, 461, 461, 476, 476, 480, 480, 501, 501, 515, 515, 551, 551, 578, 578, 593, 593, 835, 835, 883, 883, 896, 896, 961, 961]}}, "density_of_states": {"bin_width_cm-1": 50, "percent_of_modes": [0, 2, 8, 5, 9, 5, 4, 7, 12, 13, 9, 8, 2, 0, 0, 0, 4, 6, 4, 2]}, "mean_frequency_cm-1": 456, "mean_frequency_by_element_cm-1": {"Li": 442, "Zn": 187, "Si": 583, "O": 499}, "debye_temperature_of_the_mean_frequency_K": 875, "widest_gap_cm-1": 164, "branch_groups": [{"branches": 6, "range_cm-1": [0, 174], "kinetic_energy_percent": {"Zn": 68, "O": 21}}, {"branches": 34, "range_cm-1": [183, 660], "kinetic_energy_percent": {"O": 51, "Li": 34}}, {"branches": 2, "range_cm-1": [824, 840], "kinetic_energy_percent": {"O": 96}}, {"branches": 6, "range_cm-1": [870, 993], "kinetic_energy_percent": {"O": 56, "Si": 43}}], "zero_point_energy_meV_per_atom": 84.9, "vibrational_free_energy_meV_per_atom": {"50 K": 85, "100 K": 84, "200 K": 78, "298 K": 66, "600 K": -2, "1000 K": -145}, "vibrational_entropy_J_per_K_mol_atoms": {"50 K": 0.6, "100 K": 2.7, "200 K": 8.6, "298 K": 14.4, "600 K": 28.3, "1000 K": 40.1}, "isochoric_heat_capacity_J_per_K_mol_atoms": {"50 K": 1.5, "100 K": 5.1, "200 K": 12.3, "298 K": 16.8, "600 K": 22.2, "1000 K": 23.9}, "isochoric_specific_heat_at_298_K_J_per_g_K": 0.785, "mean_on_site_force_constant_N_per_m": {"Li": 84, "Zn": 185, "Si": 726, "O": 290}, "rms_displacement_along_one_axis_at_298_K_Å": {"Li": 0.099, "Zn": 0.081, "Si": 0.066, "O": 0.079}, "rms_displacement_along_one_axis_at_0_K_Å": {"Li": 0.078, "Zn": 0.042, "Si": 0.041, "O": 0.054}, "rms_displacement_by_axis_at_298_K_Å": {"Li": {"a": 0.099, "b": 0.096, "c": 0.103}, "Zn": {"a": 0.075, "b": 0.085, "c": 0.083}, "Si": {"a": 0.063, "b": 0.067, "c": 0.067}, "O": {"a": 0.078, "b": 0.079, "c": 0.081}}}, "structure": {"cell": {"a": 6.073, "b": 5.366, "c": 4.938}, "sites": [["Li", "4b", 0.2485, 0.1672, 0], ["Zn", "2a", 0, 0.3391, 0.4978], ["Si", "2a", 0, 0.6723, 0.9934], ["O", "2a", 0, 0.3826, 0.0996], ["O", "2a", 0, 0.6738, 0.6625], ["O", "4b", 0.22, 0.8187, 0.1031]], "relaxed_in": "r²SCAN", "starting_structure": "a calculated one from the Materials Cloud three-dimensional crystals database, as copied in the data set Massive Atomic Diversity"}, "ground_state": {"method": "r²SCAN", "program": "dft", "energy_above_hull_meV_per_atom": 0, "magnetic_order": "none"}, "notes_on_the_results": {"notes": ["The zone's boundary is listed only where a wave doubles the cell. The softest mode there has 50% of its kinetic energy on Zn, 31% on O and 15% on Si, and moves the atoms mostly along a. Zn moves furthest."]}, "run_times": {"this_property": ["r²SCAN single point, 29 runs (16 atoms, 64 k-points): 6 to 12 s each on 4 vCPUs (AMD EPYC), summing to 4.9 min.", "r²SCAN single point, 142 runs: from 6 s (32 atoms, 32 k-points) to 24 s (64 atoms, 16 k-points) on 16 vCPUs, summing to 27 min.", "r²SCAN DFPT permittivity and Born charges with their ground state (16 atoms, 72 k-points, further k-points of its own for the field's response): 10 s on 16 vCPUs (AMD EPYC).", "phonopy, phonon spectrum and thermal properties from given force constants (16 atoms): 4 s on 4 vCPUs (AMD EPYC).", "phonopy, phonon density of states from given force constants (16 atoms): 3 s on 4 vCPUs (AMD EPYC).", "phonopy, phonon dispersion from given force constants (16 atoms): 2 s on 4 vCPUs (AMD EPYC).", "Together these used 7.5 vCPU-hours."]}}